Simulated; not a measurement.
{"formula": "Ca2GeO4", "space_group": "Pnma", "property": "core-level binding energy in X-ray photoemission", "of": {"line": "Ge 3d5/2"}, "method": {"name": "HSE06 without the valence electrons' spin–orbit coupling, with a core electron taken out of one atom in a supercell of 56 atoms, and the valence electrons relaxed (ΔSCF)", "program": "dft", "known_error": "In our tests without moments, this calculation in HSE06 put 15 measured lines of elements past Ti too low by 0.4 to 2.8 eV, so only differences between one element's crystals should be set against measurements."}, "notes": ["The hole leaves the supercell charged. The DFT code adds 0.71 eV for its periodic images, with the electrons' permittivity of 2.9 to 3.1 that it gives in r²SCAN.", "Counted from the valence band's top, an energy tells as much of that top as of the atom's charge, and a spectrum that is counted from the Fermi level would lie higher.", "The energies are the calculation's own, with no measured line to set their scale. In the supercell, the DFT code's search for a lower state of the electrons was off. Satellites, vibrations and surfaces are left out.", "The remaining notes are on the crystal's structure and ground state.", "The gap in r²SCAN is typically 20 to 30% too narrow, by our tests."], "caution": "The crystal's structure or ground state is in some doubt; see the notes after the results.", "structure": {"cell": {"a": 11.388, "b": 6.778, "c": 5.238}, "sites": [["Ca", "4a", 0, 0, 0], ["Ca", "4c", 0.2204, 0.25, 0.4922], ["Ge", "4c", 0.4039, 0.25, 0.9303], ["O", "4c", 0.0461, 0.25, 0.7124], ["O", "4c", 0.4072, 0.25, 0.2634], ["O", "8d", 0.1637, 0.5438, 0.2837]], "relaxed_in": "r²SCAN", "starting_structure": "a measured one from the Crystallography Open Database"}, "values": {"binding_energy_from_the_valence_band_top_eV": 27.85, "counted_from": "the valence band's top"}, "ground_state": {"method": "r²SCAN", "program": "dft", "energy_above_hull_meV_per_atom": 0, "magnetic_order": "none"}, "notes_on_the_results": {"notes": ["The same calculation in plain r²SCAN gives 29.48 eV. Part of that difference is the core's own, and alike in all of the element's crystals.", "The remaining notes are on the crystal's structure and ground state.", "Learned potentials relaxed some other structures of this formula and put them higher, and DFT didn't calculate them, so one may still be lower."]}, "run_times": {"this_property": ["HSE06 single point (28 atoms, 16 k-points): 18 s on 16 vCPUs (AMD EPYC).", "r²SCAN DFPT permittivity and Born charges with their ground state (28 atoms, 24 k-points, further k-points of its own for the field's response): 15 s on 16 vCPUs (AMD EPYC).", "pydefect, image-charge correction: 1 s on 4 vCPUs (Intel Xeon).", "HSE06 ΔSCF core-level binding energy from a ground state and a spin-polarised core-hole run (56 atoms, 8 k-points): 30 min on 16 vCPUs (AMD EPYC).", "r²SCAN single point (28 atoms, 16 k-points): 22 s on 4 vCPUs (Intel Xeon).", "r²SCAN ΔSCF core-level binding energy from a ground state and a spin-polarised core-hole run (56 atoms, 8 k-points): 51 s on 16 vCPUs (AMD EPYC).", "Together these used 8.5 vCPU-hours."]}}